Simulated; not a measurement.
{"formula": "BaAg2PdF6", "space_group": "C2/m", "property": "elastic stiffness", "method": {"name": "r²SCAN, from the stresses under strains of about 1% with the atoms relaxed, at 0 K", "program": "dft", "known_error": "In our tests of r²SCAN on semiconductors and insulators without moments, the bulk modulus was typically 6% from the measured one (167 crystals), and the shear modulus 4%, mostly too high (57)."}, "notes": ["The constants are the independent ones, in Voigt's notation, with x along a and y in the plane of a and b.", "The first three moduli are a polycrystal's, as Hill's means of Reuss's and Voigt's bounds, and they give the sound speeds and the Debye temperature. The hydrostatic bulk modulus is a single crystal's, in the limit of zero pressure. The minimum conductivity is Cahill's estimate of what vibrations alone would carry in the same solid fully disordered, at high temperature, and isn't the crystal's.", "An elastically stable crystal can still have unstable vibrations.", "The remaining notes are on the crystal's structure and ground state.", "r²SCAN puts Cu's and Ag's filled d levels too high, so such a compound's gap is typically 1 to 2 eV too narrow, and can close."], "structure": {"cell": {"a": 9.145, "b": 5.772, "c": 6.689, "beta": 114.13}, "sites": [["Ag", "4i", 0.213, 0, 0.6998], ["Ba", "2a", 0, 0, 0], ["Pd", "2d", 0, 0.5, 0.5], ["F", "4e", 0.25, 0.25, 0], ["F", "8j", 0.0815, 0.2552, 0.3659]], "relaxed_in": "r²SCAN", "starting_structure": "a calculated one from the Alexandria database"}, "values": {"bulk_modulus_GPa": 59.3, "shear_modulus_GPa": 16.1, "young_modulus_GPa": 44.4, "poisson_ratio": 0.38, "elastically_stable": true, "elastic_constants_GPa": {"C11": 82.9, "C12": 43.3, "C13": 54.3, "C22": 97.5, "C23": 62.2, "C33": 85.3, "C44": 18.4, "C55": 22.0, "C66": 12.8, "C15": -18.1, "C25": -10.6, "C35": -14.6, "C46": -6.2}, "density_g_per_cm3": 5.91, "hydrostatic_bulk_modulus_GPa": 53.6, "bulk_modulus_bounds_GPa": [53.6, 65.0], "shear_modulus_bounds_GPa": [14.6, 17.7], "universal_anisotropy_index": 1.3, "bulk_over_shear_modulus": 3.68, "young_moduli_along_x_y_z_GPa": [44.1, 51.8, 34.2], "linear_compressibilities_along_x_y_z_per_TPa": [9.56, 4.5, 4.6], "longitudinal_sound_speed_km_per_s": 3.7, "transverse_sound_speed_km_per_s": 1.65, "mean_sound_speed_km_per_s": 1.86, "debye_temperature_K": 220, "minimum_lattice_thermal_conductivity_W_per_m_K": 0.61}, "ground_state": {"method": "r²SCAN", "program": "dft", "energy_above_hull_meV_per_atom": 66, "magnetic_order": "none"}, "run_times": {"this_property": ["r²SCAN relaxation in a fixed cell for the elastic constants, 9 runs (10 atoms, 144 k-points): from 6 s (1 step) to 18 s (4 steps) on 16 vCPUs (AMD EPYC), summing to 1.7 min."]}}